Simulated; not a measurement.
{"formula": "Li17Ag3Sn6", "space_group": "P31m", "property": "optical response and colour of a metal", "method": {"name": "r²SCAN", "program": "dft", "known_error": "In our tests on 21 metals, its reflectance near 633 nm missed the measured one by 4 percentage points in the median, but by 19 to 28 in copper, TiN and AuAl₂, and in an earlier test by 38 in VN."}, "notes": ["The spectrum is that of independent particles, without local fields or spin–orbit coupling. The free electrons' damping isn't calculated, but taken as 0.1 eV. The transitions between bands are smeared by 0.1 eV, and their lifetimes, which would smooth peaks and dips, are left out.", "A reflectance is a flat surface's at normal incidence, and the colour is that of its mirror reflection in daylight. They and ε are means over polarisations. The film is free-standing and has that mean ε, and the sunlight is AM1.5G. The sphere is far smaller than the wavelength, and a value for a range is a mean over photon energy. The dip is the lowest clear local minimum from 390 to 750 nm, and its place is only rough.", "The lowest plasmon is taken as the first energy at which ε₁ rises through zero with an ε₂ under 2, or under 5 if that zero is sharp. The strongest peak of energy loss can lie far higher. Over 8 eV ε₁ often grazes zero, so the plasmon can be many eV wide, and another zero could have counted. Its energy hasn't been tested against measurement."], "structure": {"cell": {"a": 8.021, "c": 8.552}, "sites": [["Li", "1a", 0, 0, 0], ["Li", "2b", "1/3", "2/3", 0.235], ["Li", "2b", "1/3", "2/3", 0.5643], ["Li", "3c", 0.2971, 0, 0.5545], ["Li", "3c", 0.3098, 0, 0.2325], ["Li", "3c", 0.6487, 0, 0.0581], ["Li", "3c", 0.6621, 0, 0.7356], ["Ag", "1a", 0, 0, 0.3765], ["Ag", "2b", "1/3", "2/3", 0.8994], ["Sn", "3c", 0.3219, 0, 0.8925], ["Sn", "3c", 0.6481, 0, 0.3948]], "relaxed_in": "r²SCAN", "starting_structure": "a measured one from the Crystallography Open Database"}, "values": {"unscreened_plasma_energy_of_free_electrons_eV": 4.23, "least_unscreened_plasma_energy_over_polarisations_eV": 2.39, "polarisation_of_plasmon_and_onset": "across c", "lowest_plasmon_eV": 11.23, "interband_onset_eV": null, "reflectance_percent": {"450 nm": 45, "550 nm": 41, "633 nm": 43, "650 nm": 42}, "permittivity_at_633_nm": {"ε1": 7.1, "ε2": 11}, "dip_in_reflectance": {"wavelength_nm": 740, "reflectance_percent": 39}, "interband_ε2": {"0.5 eV": 16, "0.75 eV": 11, "1 eV": 4.6, "1.25 eV": 5.0, "1.5 eV": 6.6, "2 eV": 12, "3 eV": 11, "5 eV": 5.7}, "colour_CIELAB": {"L*": 71, "a*": 3, "b*": -2, "C*": 4}, "sunlight_absorbed_by_an_opaque_piece_percent": 52, "daylight_through_a_10_nm_film_percent": 34, "width_of_hyperbolic_range_eV": 0.23, "absorption_of_a_small_sphere_in_water_um2_per_um3": {"400 to 700 nm": 17, "700 to 1350 nm": 8.9}, "mean_interband_ε2_from_800_to_2500_nm": 7.8}, "ground_state": {"method": "r²SCAN", "program": "dft", "energy_above_hull_meV_per_atom": 13, "magnetic_order": "none"}, "notes_on_the_results": {"notes": ["The DFT code found the electrons' ground state again for the spectrum, with its own PAW datasets, at the structure that an earlier build had relaxed. The spectrum's ε₁ includes, at each photon energy, the part from the empty bands above those that are summed, and from the atoms' cores where their datasets allow that.", "The free electrons' plasma energy is 4.23 eV (4.9 across c and 2.4 along c). The plasmon is given for light polarised across c, where the crystal conducts best. That polarisation's ε₁ first rises through zero at 1.67 eV, but with an ε₂ of 9.5 that is too damped to count as a plasmon. The lowest zero that is sharp, or has little loss, is the plasmon at 11.23 eV.", "Up to 8 eV, the mean ε₂ of the transitions between bands has local peaks of 13 at 2.6 eV and 14 at 3.6 eV. For light polarised across c, the ε₂ of the transitions between bands is already over 1 at 0.3 eV, the lowest energy that is looked at, so no onset is given. A clear window, in which it stays under 1 just above the plasmon, is looked for only where the plasmon lies under 5 eV.", "The absorption of a small sphere of it in water has no strong, clear peak between 0.5 and 5 eV, but rises to 96 μm² per μm³ by 5 eV. The sphere's plasmon needs ε₁ near −3.5 and a small ε₂.", "From 0.97 eV to 1.20 eV the crystal is hyperbolic: ε₁ is negative for one polarisation and positive for another, and in both larger in size than ε₂. The loss matters least at 1.05 eV, where ε is −16 + 7.8i across c and 4.5 + 2.2i along c. Its lower end is set by the positive ε₁, and just beyond it ε is 2.7 + 2.9i along c. Its upper end is set by the negative ε₁, and just beyond it ε is −7.5 + 7.8i across c."]}, "run_times": {"this_property": ["r²SCAN single point with independent-particle optics (26 atoms, 150 k-points, 141 empty bands, k·p interpolation between 75 of the k-points): 1.9 min on 16 vCPUs (Intel Xeon)."]}}